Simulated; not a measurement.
{"material": "amorphous Y₀.₈Si₀.₂O₁.₃₇N₀.₁₅ on GaN", "family": "amorphous insulators on GaN and silicon carbide", "design": {"channel": "GaN", "host": "Y", "guest": "Si", "share": 0.2, "nitrogen": 0.1}, "what": "one periodic stack of amorphous Y₀.₈Si₀.₂O₁.₃₇N₀.₁₅ and GaN(0001), with two interfaces", "formula": "Ga120Y36H18N128O69Si9", "method": "Quenched from the melt with the learned potential PET-MAD, and partly relaxed in r²SCAN with the channel's inner planes held. The barriers use this stack's line-up, HSE06 edges for the channel, and dielectric-dependent PBE0 edges for the vibrating glass. The channel is two mirrored halves, whose backs are capped with hydrogen and face each other across a gap.", "check_against_measurements": {"summary": "Barriers for holes were compared with 18 photoemission values from three groups, mostly of simple oxides on GaN. A change of insulator within one group's values was 0.63 eV off, against 1.03 eV for predicting no change, but among the metal oxides alone it was hardly better than predicting no change. Barriers for electrons failed the same check (1.6 eV off, no better than no change), and oxynitrides, the interface's own dipole and the other properties are unchecked.", "properties": {"barrier for holes": {"bar": "missed, with an error in a change of 0.63 eV, where 0.5 was allowed and predicting no change gives 1.03", "least_change_taken_as_resolved": "0.65 eV"}}, "failed": {"barrier for electrons": "an error in a change of 1.63 eV, against a bar of 0.50 and 1.60 for predicting no change"}}, "known_limit": "Against 12 measured cases on GaN and SiC, ten of this method's conduction edges were within about 0.8 eV, as often high as low. MgO's was about 3 eV too low, and that of an oxide of Al and Ti 1.5 eV too high. So a change in the barrier for electrons between insulators was no better than predicting none.", "caveats": ["By our own rule, a cell is partly crystallised if its cations' strongest Bragg peak is over half a perfect crystal's. Glassy ones have 0.15 to 0.4 of it, and some lie between.", "The hybrid's gaps of these glasses can miss those of real films by about 2 eV either way. Silica's is 9.9 eV against a measured 8.9 (Afanas'ev and Stesmans, 2000), and MgO's barriers on GaN are 2.3 eV for holes and 0.1 for electrons, against a measured 1.2 and 2.8 (Supardan and colleagues, 2019)."], "quench_ps": 13.8, "partly_crystallised": false, "strongest_bragg_peak_of_the_cations": 0.316, "barriers_ev": {"electrons": 1.763, "holes": 0.325}, "r2scan_gap_at_one_k_point_ev": 1.785, "largest_force_left_ev_angstrom": 0.103, "structure_from_learned_potential": {"lattice_angstrom": [[9.567, 5.524, 0.0], [-9.567, 5.524, 0.0], [0.0, 0.0, 47.132]], "sites_fractional": [["Ga", 0.0012, 0.4995, 0.5955], ["Ga", 0.1658, 0.836, 0.5969], ["Ga", 0.0051, 0.0069, 0.5929], ["Ga", 0.173, 0.3443, 0.5949], ["Ga", 0.3367, 0.675, 0.5957], ["Ga", 0.3383, 0.1738, 0.5969], ["Ga", 0.5066, 0.5037, 0.5962], ["Ga", 0.6681, 0.8347, 0.5947], ["Ga", 0.5011, 0.0083, 0.5954], ["Ga", 0.6744, 0.3379, 0.5963], ["Ga", 0.8395, 0.673, 0.5913], ["Ga", 0.8274, 0.1595, 0.5993], ["N", 0.1671, 0.6701, 0.5823], ["N", 0.3314, 0.0036, 0.5826], ["N", 0.1733, 0.1755, 0.5821], ["N", 0.3419, 0.5096, 0.5818], ["N", 0.5027, 0.8407, 0.5819], ["N", 0.5053, 0.3366, 0.5826], ["N", 0.6685, 0.6686, 0.5809], ["N", 0.8352, 0.002, 0.582], ["N", 0.6705, 0.1705, 0.5821], ["N", 0.8376, 0.5037, 0.5813], ["N", 0.0069, 0.8413, 0.58], ["N", 0.9971, 0.3288, 0.583], ["Ga", 0.1666, 0.6673, 0.5407], ["Ga", 0.3327, 0.0003, 0.5408], ["Ga", 0.1685, 0.1683, 0.5403], ["Ga", 0.3349, 0.5017, 0.5404], ["Ga", 0.5, 0.8343, 0.5404], ["Ga", 0.5008, 0.3336, 0.5408], ["Ga", 0.6659, 0.6666, 0.5398], ["Ga", 0.8332, 0.0009, 0.5404], ["Ga", 0.6677, 0.1671, 0.5408], ["Ga", 0.8337, 0.4995, 0.54], ["Ga", 0.002, 0.8347, 0.5393], ["Ga", 0.9987, 0.3317, 0.5411], ["N", 0.0, 0.5, 0.5266], ["N", 0.1667, 0.8333, 0.5266], ["N", 0.0, 0.0, 0.5266], ["N", 0.1667, 0.3333, 0.5266], ["N", 0.3333, 0.6667, 0.5266], ["N", 0.3333, 0.1667, 0.5266], ["N", 0.5, 0.5, 0.5266], ["N", 0.6667, 0.8333, 0.5266], ["N", 0.5, 0.0, 0.5266], ["N", 0.6667, 0.3333, 0.5266], ["N", 0.8333, 0.6667, 0.5266], ["N", 0.8333, 0.1667, 0.5266], ["Ga", 0.0, 0.5, 0.4851], ["Ga", 0.1667, 0.8333, 0.4851], ["Ga", 0.0, 0.0, 0.4851], ["Ga", 0.1667, 0.3333, 0.4851], ["Ga", 0.3333, 0.6667, 0.4851], ["Ga", 0.3333, 0.1667, 0.4851], ["Ga", 0.5, 0.5, 0.4851], ["Ga", 0.6667, 0.8333, 0.4851], ["Ga", 0.5, 0.0, 0.4851], ["Ga", 0.6667, 0.3333, 0.4851], ["Ga", 0.8333, 0.6667, 0.4851], ["Ga", 0.8333, 0.1667, 0.4851], ["N", 0.1667, 0.6667, 0.4715], ["N", 0.3333, 1.0, 0.4715], ["N", 0.1667, 0.1667, 0.4715], ["N", 0.3333, 0.5, 0.4715], ["N", 0.5, 0.8333, 0.4715], ["N", 0.5, 0.3333, 0.4715], ["N", 0.6667, 0.6667, 0.4715], ["N", 0.8333, 1.0, 0.4715], ["N", 0.6667, 0.1667, 0.4715], ["N", 0.8333, 0.5, 0.4715], ["N", 0.0, 0.8333, 0.4715], ["N", 1.0, 0.3333, 0.4715], ["Ga", 0.1667, 0.6667, 0.43], ["Ga", 0.3333, 1.0, 0.43], ["Ga", 0.1667, 0.1667, 0.43], ["Ga", 0.3333, 0.5, 0.43], ["Ga", 0.5, 0.8333, 0.43], ["Ga", 0.5, 0.3333, 0.43], ["Ga", 0.6667, 0.6667, 0.43], ["Ga", 0.8333, 1.0, 0.43], ["Ga", 0.6667, 0.1667, 0.43], ["Ga", 0.8333, 0.5, 0.43], ["Ga", 0.0, 0.8333, 0.43], ["Ga", 1.0, 0.3333, 0.43], ["N", 0.0, 0.5, 0.4164], ["N", 0.1667, 0.8333, 0.4164], ["N", 0.0, 0.0, 0.4164], ["N", 0.1667, 0.3333, 0.4164], ["N", 0.3333, 0.6667, 0.4164], ["N", 0.3333, 0.1667, 0.4164], ["N", 0.5, 0.5, 0.4164], ["N", 0.6667, 0.8333, 0.4164], ["N", 0.5, 0.0, 0.4164], ["N", 0.6667, 0.3333, 0.4164], ["N", 0.8333, 0.6667, 0.4164], ["N", 0.8333, 0.1667, 0.4164], ["Ga", 0.0, 0.5, 0.3749], ["Ga", 0.1667, 0.8333, 0.3749], ["Ga", 0.0, 0.0, 0.3749], ["Ga", 0.1667, 0.3333, 0.3749], ["Ga", 0.3333, 0.6667, 0.3749], ["Ga", 0.3333, 0.1667, 0.3749], ["Ga", 0.5, 0.5, 0.3749], ["Ga", 0.6667, 0.8333, 0.3749], ["Ga", 0.5, 0.0, 0.3749], ["Ga", 0.6667, 0.3333, 0.3749], ["Ga", 0.8333, 0.6667, 0.3749], ["Ga", 0.8333, 0.1667, 0.3749], ["N", 0.1667, 0.6667, 0.3613], ["N", 0.3333, 1.0, 0.3613], ["N", 0.1667, 0.1667, 0.3613], ["N", 0.3333, 0.5, 0.3613], ["N", 0.5, 0.8333, 0.3613], ["N", 0.5, 0.3333, 0.3613], ["N", 0.6667, 0.6667, 0.3613], ["N", 0.8333, 1.0, 0.3613], ["N", 0.6667, 0.1667, 0.3613], ["N", 0.8333, 0.5, 0.3613], ["N", 0.0, 0.8333, 0.3613], ["N", 1.0, 0.3333, 0.3613], ["H", 0.3333, 1.0, 0.3397], ["H", 0.1667, 0.1667, 0.3397], ["H", 0.3333, 0.5, 0.3397], ["H", 0.5, 0.8333, 0.3397], ["H", 0.6667, 0.6667, 0.3397], ["H", 0.6667, 0.1667, 0.3397], ["H", 0.8333, 0.5, 0.3397], ["H", 0.0, 0.8333, 0.3397], ["H", 1.0, 0.3333, 0.3397], ["Ga", 1.0, 0.4981, 0.9995], ["Ga", 0.1668, 0.8283, 0.0013], ["Ga", 0.0024, 0.9979, 0.0048], ["Ga", 0.1633, 0.3279, 0.9994], ["Ga", 0.3308, 0.6594, 0.0051], ["Ga", 0.3321, 0.1648, 0.9992], ["Ga", 0.5022, 0.4955, 0.0001], ["Ga", 0.6693, 0.8306, 0.0032], ["Ga", 0.4975, 0.9914, 0.9972], ["Ga", 0.6633, 0.3298, 0.9958], ["Ga", 0.8341, 0.6643, 0.9986], ["Ga", 0.8316, 0.1619, 0.0008], ["N", 0.1628, 0.6612, 0.0153], ["N", 0.3336, 0.9962, 0.0127], ["N", 0.1678, 0.1662, 0.0145], ["N", 0.3323, 0.4919, 0.0141], ["N", 0.5006, 0.8297, 0.0141], ["N", 0.5014, 0.3287, 0.0135], ["N", 0.6687, 0.6637, 0.0139], ["N", 0.8334, 0.9992, 0.0156], ["N", 0.664, 0.1627, 0.0113], ["N", 0.8314, 0.4948, 0.0116], ["N", 0.0004, 0.828, 0.0142], ["N", 0.9972, 0.3308, 0.0129], ["Ga", 0.1651, 0.6658, 0.0561], ["Ga", 0.334, 0.0001, 0.0544], ["Ga", 0.1683, 0.1678, 0.0556], ["Ga", 0.3335, 0.4977, 0.0554], ["Ga", 0.5006, 0.8345, 0.0556], ["Ga", 0.5008, 0.3325, 0.0545], ["Ga", 0.6671, 0.6656, 0.0553], ["Ga", 0.8332, 0.0006, 0.0564], ["Ga", 0.6657, 0.1668, 0.0539], ["Ga", 0.8323, 0.4985, 0.054], ["Ga", 0.9997, 0.8314, 0.0556], ["Ga", 0.0, 0.3334, 0.0549], ["N", 0.0, 0.5, 0.0687], ["N", 0.1667, 0.8333, 0.0687], ["N", 0.0, 0.0, 0.0687], ["N", 0.1667, 0.3333, 0.0687], ["N", 0.3333, 0.6667, 0.0687], ["N", 0.3333, 0.1667, 0.0687], ["N", 0.5, 0.5, 0.0687], ["N", 0.6667, 0.8333, 0.0687], ["N", 0.5, 0.0, 0.0687], ["N", 0.6667, 0.3333, 0.0687], ["N", 0.8333, 0.6667, 0.0687], ["N", 0.8333, 0.1667, 0.0687], ["Ga", 0.0, 0.5, 0.1102], ["Ga", 0.1667, 0.8333, 0.1102], ["Ga", 0.0, 0.0, 0.1102], ["Ga", 0.1667, 0.3333, 0.1102], ["Ga", 0.3333, 0.6667, 0.1102], ["Ga", 0.3333, 0.1667, 0.1102], ["Ga", 0.5, 0.5, 0.1102], ["Ga", 0.6667, 0.8333, 0.1102], ["Ga", 0.5, 0.0, 0.1102], ["Ga", 0.6667, 0.3333, 0.1102], ["Ga", 0.8333, 0.6667, 0.1102], ["Ga", 0.8333, 0.1667, 0.1102], ["N", 0.1667, 0.6667, 0.1238], ["N", 0.3333, 1.0, 0.1238], ["N", 0.1667, 0.1667, 0.1238], ["N", 0.3333, 0.5, 0.1238], ["N", 0.5, 0.8333, 0.1238], ["N", 0.5, 0.3333, 0.1238], ["N", 0.6667, 0.6667, 0.1238], ["N", 0.8333, 1.0, 0.1238], ["N", 0.6667, 0.1667, 0.1238], ["N", 0.8333, 0.5, 0.1238], ["N", 0.0, 0.8333, 0.1238], ["N", 1.0, 0.3333, 0.1238], ["Ga", 0.1667, 0.6667, 0.1653], ["Ga", 0.3333, 1.0, 0.1653], ["Ga", 0.1667, 0.1667, 0.1653], ["Ga", 0.3333, 0.5, 0.1653], ["Ga", 0.5, 0.8333, 0.1653], ["Ga", 0.5, 0.3333, 0.1653], ["Ga", 0.6667, 0.6667, 0.1653], ["Ga", 0.8333, 1.0, 0.1653], ["Ga", 0.6667, 0.1667, 0.1653], ["Ga", 0.8333, 0.5, 0.1653], ["Ga", 0.0, 0.8333, 0.1653], ["Ga", 1.0, 0.3333, 0.1653], ["N", 0.0, 0.5, 0.1789], ["N", 0.1667, 0.8333, 0.1789], ["N", 0.0, 0.0, 0.1789], ["N", 0.1667, 0.3333, 0.1789], ["N", 0.3333, 0.6667, 0.1789], ["N", 0.3333, 0.1667, 0.1789], ["N", 0.5, 0.5, 0.1789], ["N", 0.6667, 0.8333, 0.1789], ["N", 0.5, 0.0, 0.1789], ["N", 0.6667, 0.3333, 0.1789], ["N", 0.8333, 0.6667, 0.1789], ["N", 0.8333, 0.1667, 0.1789], ["Ga", 0.0, 0.5, 0.2204], ["Ga", 0.1667, 0.8333, 0.2204], ["Ga", 0.0, 0.0, 0.2204], ["Ga", 0.1667, 0.3333, 0.2204], ["Ga", 0.3333, 0.6667, 0.2204], ["Ga", 0.3333, 0.1667, 0.2204], ["Ga", 0.5, 0.5, 0.2204], ["Ga", 0.6667, 0.8333, 0.2204], ["Ga", 0.5, 0.0, 0.2204], ["Ga", 0.6667, 0.3333, 0.2204], ["Ga", 0.8333, 0.6667, 0.2204], ["Ga", 0.8333, 0.1667, 0.2204], ["N", 0.1667, 0.6667, 0.234], ["N", 0.3333, 1.0, 0.234], ["N", 0.1667, 0.1667, 0.234], ["N", 0.3333, 0.5, 0.234], ["N", 0.5, 0.8333, 0.234], ["N", 0.5, 0.3333, 0.234], ["N", 0.6667, 0.6667, 0.234], ["N", 0.8333, 1.0, 0.234], ["N", 0.6667, 0.1667, 0.234], ["N", 0.8333, 0.5, 0.234], ["N", 0.0, 0.8333, 0.234], ["N", 1.0, 0.3333, 0.234], ["H", 0.3333, 1.0, 0.2556], ["H", 0.1667, 0.1667, 0.2556], ["H", 0.3333, 0.5, 0.2556], ["H", 0.5, 0.8333, 0.2556], ["H", 0.6667, 0.6667, 0.2556], ["H", 0.6667, 0.1667, 0.2556], ["H", 0.8333, 0.5, 0.2556], ["H", 0.0, 0.8333, 0.2556], ["H", 1.0, 0.3333, 0.2556], ["O", 0.6338, 0.1999, 0.7867], ["O", 0.3718, 0.8604, 0.6813], ["Y", 0.5156, 0.3089, 0.7873], ["O", 0.1642, 0.3867, 0.9017], ["N", 0.9272, 0.8436, 0.6788], ["Y", 0.8857, 0.0315, 0.6934], ["Y", 0.6051, 0.9631, 0.8018], ["O", 0.6553, 0.3275, 0.9561], ["O", 0.4727, 0.958, 0.7559], ["O", 0.7395, 0.6761, 0.7423], ["Y", 0.9999, 0.8434, 0.9333], ["N", 0.9553, 0.9916, 0.736], ["O", 0.4751, 0.586, 0.9129], ["O", 0.0035, 0.9555, 0.7997], ["Y", 0.8195, 0.7167, 0.7898], ["Y", 0.2128, 0.7453, 0.8284], ["Si", 0.0176, 0.9419, 0.8338], ["Y", 0.2837, 0.2207, 0.7283], ["O", 0.9751, 0.9809, 0.966], ["O", 0.6784, 0.988, 0.7085], ["N", 0.1376, 0.8354, 0.6388], ["O", 0.843, 0.7094, 0.9036], ["N", 0.6409, 0.0098, 0.8487], ["O", 0.8732, 0.9707, 0.9196], ["O", 0.3623, 0.3687, 0.6895], ["O", 0.3011, 0.3582, 0.8583], ["Y", 0.5463, 0.3414, 0.6635], ["O", 0.2425, 0.8801, 0.7298], ["Y", 0.8672, 0.6191, 0.8668], ["O", 0.2115, 0.0708, 0.6929], ["Y", 0.0636, 0.3083, 0.8533], ["O", 0.9692, 0.5219, 0.6934], ["Y", 0.8533, 0.3187, 0.6622], ["O", 0.6685, 0.5243, 0.6899], ["Y", 0.5289, 0.5488, 0.7212], ["O", 0.0041, 0.4873, 0.6343], ["Y", 0.033, 0.86, 0.7202], ["O", 0.7411, 0.4286, 0.8902], ["O", 0.0222, 0.0056, 0.6332], ["Y", 0.6744, 0.1514, 0.738], ["O", 0.3097, 0.6584, 0.9662], ["Y", 0.6803, 0.5205, 0.93], ["O", 0.1534, 0.2683, 0.8123], ["Y", 0.7961, 0.9762, 0.8768], ["Si", 0.9947, 0.8522, 0.646], ["Si", 0.2142, 0.7872, 0.8927], ["O", 0.6925, 0.8175, 0.7911], ["O", 0.1877, 0.6129, 0.7539], ["O", 0.9728, 0.6744, 0.7526], ["O", 0.7924, 0.1249, 0.6386], ["Y", 0.9948, 0.3219, 0.9309], ["O", 0.8875, 0.3248, 0.8352], ["O", 0.2005, 0.9178, 0.9049], ["Y", 0.3402, 0.5828, 0.7863], ["Y", 0.8467, 0.3819, 0.7941], ["O", 0.8757, 0.2021, 0.8899], ["O", 0.7866, 0.078, 0.7689], ["O", 0.0408, 0.5902, 0.7993], ["Y", 0.0068, 0.1268, 0.7748], ["O", 0.5305, 0.5084, 0.6363], ["O", 0.3474, 0.1894, 0.6373], ["O", 0.6747, 0.2742, 0.6974], ["O", 0.3267, 0.171, 0.9608], ["Y", 0.3296, 0.3647, 0.9347], ["Y", 0.0757, 0.4126, 0.7208], ["Si", 0.1811, 0.6647, 0.9498], ["Y", 0.1665, 0.2053, 0.6603], ["O", 0.8668, 0.3616, 0.7465], ["O", 0.7312, 0.4922, 0.8021], ["N", 0.2467, 0.6935, 0.9166], ["O", 0.3333, 0.6871, 0.635], ["O", 0.4715, 0.6767, 0.7484], ["O", 0.2065, 0.5371, 0.8413], ["Y", 0.727, 0.2463, 0.8683], ["Y", 0.7101, 0.8611, 0.7463], ["O", 0.0368, 0.5148, 0.9581], ["O", 0.1579, 0.9449, 0.8448], ["O", 0.0841, 0.6862, 0.8719], ["O", 0.848, 0.1359, 0.9604], ["O", 0.5123, 0.4995, 0.9617], ["Y", 0.1445, 0.6501, 0.6615], ["Y", 0.327, 0.1303, 0.8707], ["O", 0.4205, 0.4515, 0.8038], ["O", 0.8414, 0.668, 0.9597], ["O", 0.6971, 0.3482, 0.6351], ["N", 0.2154, 0.8427, 0.7851], ["Si", 0.8437, 0.9898, 0.9521], ["O", 0.5462, 0.7086, 0.6872], ["Y", 0.3289, 0.5686, 0.8799], ["O", 0.2085, 0.3716, 0.6332], ["Si", 0.3192, 0.9544, 0.7601], ["O", 0.6943, 0.8586, 0.9631], ["O", 0.3774, 0.222, 0.8262], ["O", 0.8646, 0.7174, 0.6295], ["Si", 0.5173, 0.9588, 0.8744], ["O", 0.6563, 0.8215, 0.6335], ["O", 0.2455, 0.5747, 0.6945], ["Y", 0.8019, 0.4947, 0.7207], ["Y", 0.3676, 0.7653, 0.7212], ["O", 0.1453, 0.3196, 0.9605], ["O", 0.5063, 0.368, 0.7432], ["O", 0.4074, 0.769, 0.8095], ["Y", 0.4746, 0.1398, 0.9348], ["O", 0.3379, 0.1098, 0.762], ["O", 0.4901, 0.9697, 0.9584], ["O", 0.1493, 0.7874, 0.9616], ["O", 0.407, 0.264, 0.9078], ["Si", 0.1063, 0.6855, 0.7703], ["Y", 0.3669, 0.5415, 0.6597], ["Y", 0.3186, 0.0008, 0.6613], ["O", 0.3482, 0.8301, 0.869], ["Si", 0.3121, 0.327, 0.8249], ["O", 0.4897, 0.0229, 0.6343], ["Y", 0.7067, 0.6917, 0.6605], ["Y", 0.5736, 0.9207, 0.6597], ["N", 0.505, 0.0958, 0.8865], ["Y", 0.4941, 0.7717, 0.9374], ["O", 0.9918, 0.0552, 0.8526], ["O", 0.5718, 0.8822, 0.8975], ["O", 0.1704, 0.3136, 0.7494], ["O", 0.8766, 0.7839, 0.839], ["N", 0.0118, 0.2504, 0.6867]]}, "structure_after_r2scan": {"lattice_angstrom": [[9.567, 5.524, 0.0], [-9.567, 5.524, 0.0], [0.0, 0.0, 47.132]], "sites_fractional": [["Ga", 0.0011, 0.499, 0.5955], ["Ga", 0.1657, 0.8359, 0.5969], ["Ga", 0.005, 0.0065, 0.5929], ["Ga", 0.1729, 0.3433, 0.5948], ["Ga", 0.3365, 0.6743, 0.5956], ["Ga", 0.3381, 0.1731, 0.5969], ["Ga", 0.5063, 0.5031, 0.5961], ["Ga", 0.6684, 0.8348, 0.5946], ["Ga", 0.5009, 0.008, 0.5955], ["Ga", 0.6737, 0.3375, 0.5962], ["Ga", 0.8396, 0.6729, 0.5913], ["Ga", 0.8275, 0.1596, 0.5988], ["N", 0.167, 0.6699, 0.5823], ["N", 0.3315, 0.0034, 0.5825], ["N", 0.1733, 0.1747, 0.582], ["N", 0.3418, 0.5091, 0.5818], ["N", 0.5029, 0.8406, 0.5819], ["N", 0.5048, 0.3362, 0.5825], ["N", 0.6686, 0.6684, 0.5809], ["N", 0.8355, 0.0018, 0.5819], ["N", 0.6701, 0.1702, 0.582], ["N", 0.8375, 0.5036, 0.5813], ["N", 0.0068, 0.8411, 0.5799], ["N", 0.9976, 0.3289, 0.5829], ["Ga", 0.1666, 0.6674, 0.5407], ["Ga", 0.3327, 0.0003, 0.5409], ["Ga", 0.1686, 0.1683, 0.5404], ["Ga", 0.335, 0.5017, 0.5405], ["Ga", 0.5, 0.8344, 0.5406], ["Ga", 0.5007, 0.3336, 0.5409], ["Ga", 0.6659, 0.6666, 0.5399], ["Ga", 0.8333, 0.001, 0.5404], ["Ga", 0.6676, 0.1671, 0.5408], ["Ga", 0.8337, 0.4995, 0.5401], ["Ga", 0.002, 0.8348, 0.5393], ["Ga", 0.9987, 0.3317, 0.5411], ["N", 0.0, 0.5, 0.5266], ["N", 0.1667, 0.8333, 0.5266], ["N", 0.0, 0.0, 0.5266], ["N", 0.1667, 0.3333, 0.5266], ["N", 0.3333, 0.6667, 0.5266], ["N", 0.3333, 0.1667, 0.5266], ["N", 0.5, 0.5, 0.5266], ["N", 0.6667, 0.8333, 0.5266], ["N", 0.5, 0.0, 0.5266], ["N", 0.6667, 0.3333, 0.5266], ["N", 0.8333, 0.6667, 0.5266], ["N", 0.8333, 0.1667, 0.5266], ["Ga", 0.0, 0.5, 0.4851], ["Ga", 0.1667, 0.8333, 0.4851], ["Ga", 0.0, 0.0, 0.4851], ["Ga", 0.1667, 0.3333, 0.4851], ["Ga", 0.3333, 0.6667, 0.4851], ["Ga", 0.3333, 0.1667, 0.4851], ["Ga", 0.5, 0.5, 0.4851], ["Ga", 0.6667, 0.8333, 0.4851], ["Ga", 0.5, 0.0, 0.4851], ["Ga", 0.6667, 0.3333, 0.4851], ["Ga", 0.8333, 0.6667, 0.4851], ["Ga", 0.8333, 0.1667, 0.4851], ["N", 0.1667, 0.6667, 0.4715], ["N", 0.3333, 1.0, 0.4715], ["N", 0.1667, 0.1667, 0.4715], ["N", 0.3333, 0.5, 0.4715], ["N", 0.5, 0.8333, 0.4715], ["N", 0.5, 0.3333, 0.4715], ["N", 0.6667, 0.6667, 0.4715], ["N", 0.8333, 1.0, 0.4715], ["N", 0.6667, 0.1667, 0.4715], ["N", 0.8333, 0.5, 0.4715], ["N", 0.0, 0.8333, 0.4715], ["N", 1.0, 0.3333, 0.4715], ["Ga", 0.1667, 0.6667, 0.43], ["Ga", 0.3333, 1.0, 0.43], ["Ga", 0.1667, 0.1667, 0.43], ["Ga", 0.3333, 0.5, 0.43], ["Ga", 0.5, 0.8333, 0.43], ["Ga", 0.5, 0.3333, 0.43], ["Ga", 0.6667, 0.6667, 0.43], ["Ga", 0.8333, 1.0, 0.43], ["Ga", 0.6667, 0.1667, 0.43], ["Ga", 0.8333, 0.5, 0.43], ["Ga", 0.0, 0.8333, 0.43], ["Ga", 1.0, 0.3333, 0.43], ["N", 0.0, 0.5, 0.4164], ["N", 0.1667, 0.8333, 0.4164], ["N", 0.0, 0.0, 0.4164], ["N", 0.1667, 0.3333, 0.4164], ["N", 0.3333, 0.6667, 0.4164], ["N", 0.3333, 0.1667, 0.4164], ["N", 0.5, 0.5, 0.4164], ["N", 0.6667, 0.8333, 0.4164], ["N", 0.5, 0.0, 0.4164], ["N", 0.6667, 0.3333, 0.4164], ["N", 0.8333, 0.6667, 0.4164], ["N", 0.8333, 0.1667, 0.4164], ["Ga", 0.0, 0.5, 0.3749], ["Ga", 0.1667, 0.8333, 0.3749], ["Ga", 0.0, 0.0, 0.3749], ["Ga", 0.1667, 0.3333, 0.3749], ["Ga", 0.3333, 0.6667, 0.3749], ["Ga", 0.3333, 0.1667, 0.3749], ["Ga", 0.5, 0.5, 0.3749], ["Ga", 0.6667, 0.8333, 0.3749], ["Ga", 0.5, 0.0, 0.3749], ["Ga", 0.6667, 0.3333, 0.3749], ["Ga", 0.8333, 0.6667, 0.3749], ["Ga", 0.8333, 0.1667, 0.3749], ["N", 0.1667, 0.6667, 0.3613], ["N", 0.3333, 1.0, 0.3613], ["N", 0.1667, 0.1667, 0.3613], ["N", 0.3333, 0.5, 0.3613], ["N", 0.5, 0.8333, 0.3613], ["N", 0.5, 0.3333, 0.3613], ["N", 0.6667, 0.6667, 0.3613], ["N", 0.8333, 1.0, 0.3613], ["N", 0.6667, 0.1667, 0.3613], ["N", 0.8333, 0.5, 0.3613], ["N", 0.0, 0.8333, 0.3613], ["N", 1.0, 0.3333, 0.3613], ["H", 0.3333, 1.0, 0.3397], ["H", 0.1667, 0.1667, 0.3397], ["H", 0.3333, 0.5, 0.3397], ["H", 0.5, 0.8333, 0.3397], ["H", 0.6667, 0.6667, 0.3397], ["H", 0.6667, 0.1667, 0.3397], ["H", 0.8333, 0.5, 0.3397], ["H", 0.0, 0.8333, 0.3397], ["H", 1.0, 0.3333, 0.3397], ["Ga", 0.9992, 0.4983, 0.9994], ["Ga", 0.1661, 0.8287, 0.001], ["Ga", 0.0017, 0.9981, 0.0044], ["Ga", 0.1623, 0.3279, 0.9988], ["Ga", 0.3299, 0.6596, 0.0046], ["Ga", 0.3314, 0.1655, 0.9989], ["Ga", 0.5013, 0.4956, 0.9997], ["Ga", 0.6684, 0.8305, 0.003], ["Ga", 0.4968, 0.9917, 0.9969], ["Ga", 0.6624, 0.3297, 0.9957], ["Ga", 0.8333, 0.6641, 0.9984], ["Ga", 0.831, 0.1622, 0.0006], ["N", 0.1623, 0.6616, 0.0151], ["N", 0.333, 0.9965, 0.0125], ["N", 0.1668, 0.1664, 0.0143], ["N", 0.3314, 0.4921, 0.0138], ["N", 0.4999, 0.8297, 0.0139], ["N", 0.5009, 0.3293, 0.0134], ["N", 0.6681, 0.6638, 0.0138], ["N", 0.8328, 0.9992, 0.0154], ["N", 0.6635, 0.1627, 0.0113], ["N", 0.831, 0.4949, 0.0116], ["N", 0.9998, 0.8284, 0.014], ["N", 0.9967, 0.3311, 0.0128], ["Ga", 0.165, 0.6659, 0.056], ["Ga", 0.3339, 0.0002, 0.0543], ["Ga", 0.1682, 0.1679, 0.0553], ["Ga", 0.3334, 0.4976, 0.0552], ["Ga", 0.5005, 0.8344, 0.0554], ["Ga", 0.5007, 0.3326, 0.0544], ["Ga", 0.667, 0.6655, 0.0551], ["Ga", 0.8332, 0.0006, 0.0563], ["Ga", 0.6655, 0.1667, 0.0537], ["Ga", 0.8322, 0.4986, 0.0539], ["Ga", 0.9997, 0.8315, 0.0554], ["Ga", 1.0, 0.3334, 0.0547], ["N", 0.0, 0.5, 0.0687], ["N", 0.1667, 0.8333, 0.0687], ["N", 0.0, 0.0, 0.0687], ["N", 0.1667, 0.3333, 0.0687], ["N", 0.3333, 0.6667, 0.0687], ["N", 0.3333, 0.1667, 0.0687], ["N", 0.5, 0.5, 0.0687], ["N", 0.6667, 0.8333, 0.0687], ["N", 0.5, 0.0, 0.0687], ["N", 0.6667, 0.3333, 0.0687], ["N", 0.8333, 0.6667, 0.0687], ["N", 0.8333, 0.1667, 0.0687], ["Ga", 0.0, 0.5, 0.1102], ["Ga", 0.1667, 0.8333, 0.1102], ["Ga", 0.0, 0.0, 0.1102], ["Ga", 0.1667, 0.3333, 0.1102], ["Ga", 0.3333, 0.6667, 0.1102], ["Ga", 0.3333, 0.1667, 0.1102], ["Ga", 0.5, 0.5, 0.1102], ["Ga", 0.6667, 0.8333, 0.1102], ["Ga", 0.5, 0.0, 0.1102], ["Ga", 0.6667, 0.3333, 0.1102], ["Ga", 0.8333, 0.6667, 0.1102], ["Ga", 0.8333, 0.1667, 0.1102], ["N", 0.1667, 0.6667, 0.1238], ["N", 0.3333, 1.0, 0.1238], ["N", 0.1667, 0.1667, 0.1238], ["N", 0.3333, 0.5, 0.1238], ["N", 0.5, 0.8333, 0.1238], ["N", 0.5, 0.3333, 0.1238], ["N", 0.6667, 0.6667, 0.1238], ["N", 0.8333, 1.0, 0.1238], ["N", 0.6667, 0.1667, 0.1238], ["N", 0.8333, 0.5, 0.1238], ["N", 0.0, 0.8333, 0.1238], ["N", 1.0, 0.3333, 0.1238], ["Ga", 0.1667, 0.6667, 0.1653], ["Ga", 0.3333, 1.0, 0.1653], ["Ga", 0.1667, 0.1667, 0.1653], ["Ga", 0.3333, 0.5, 0.1653], ["Ga", 0.5, 0.8333, 0.1653], ["Ga", 0.5, 0.3333, 0.1653], ["Ga", 0.6667, 0.6667, 0.1653], ["Ga", 0.8333, 1.0, 0.1653], ["Ga", 0.6667, 0.1667, 0.1653], ["Ga", 0.8333, 0.5, 0.1653], ["Ga", 0.0, 0.8333, 0.1653], ["Ga", 1.0, 0.3333, 0.1653], ["N", 0.0, 0.5, 0.1789], ["N", 0.1667, 0.8333, 0.1789], ["N", 0.0, 0.0, 0.1789], ["N", 0.1667, 0.3333, 0.1789], ["N", 0.3333, 0.6667, 0.1789], ["N", 0.3333, 0.1667, 0.1789], ["N", 0.5, 0.5, 0.1789], ["N", 0.6667, 0.8333, 0.1789], ["N", 0.5, 0.0, 0.1789], ["N", 0.6667, 0.3333, 0.1789], ["N", 0.8333, 0.6667, 0.1789], ["N", 0.8333, 0.1667, 0.1789], ["Ga", 0.0, 0.5, 0.2204], ["Ga", 0.1667, 0.8333, 0.2204], ["Ga", 0.0, 0.0, 0.2204], ["Ga", 0.1667, 0.3333, 0.2204], ["Ga", 0.3333, 0.6667, 0.2204], ["Ga", 0.3333, 0.1667, 0.2204], ["Ga", 0.5, 0.5, 0.2204], ["Ga", 0.6667, 0.8333, 0.2204], ["Ga", 0.5, 0.0, 0.2204], ["Ga", 0.6667, 0.3333, 0.2204], ["Ga", 0.8333, 0.6667, 0.2204], ["Ga", 0.8333, 0.1667, 0.2204], ["N", 0.1667, 0.6667, 0.234], ["N", 0.3333, 1.0, 0.234], ["N", 0.1667, 0.1667, 0.234], ["N", 0.3333, 0.5, 0.234], ["N", 0.5, 0.8333, 0.234], ["N", 0.5, 0.3333, 0.234], ["N", 0.6667, 0.6667, 0.234], ["N", 0.8333, 1.0, 0.234], ["N", 0.6667, 0.1667, 0.234], ["N", 0.8333, 0.5, 0.234], ["N", 0.0, 0.8333, 0.234], ["N", 1.0, 0.3333, 0.234], ["H", 0.3333, 1.0, 0.2556], ["H", 0.1667, 0.1667, 0.2556], ["H", 0.3333, 0.5, 0.2556], ["H", 0.5, 0.8333, 0.2556], ["H", 0.6667, 0.6667, 0.2556], ["H", 0.6667, 0.1667, 0.2556], ["H", 0.8333, 0.5, 0.2556], ["H", 0.0, 0.8333, 0.2556], ["H", 1.0, 0.3333, 0.2556], ["O", 0.6289, 0.2002, 0.7857], ["O", 0.3672, 0.8546, 0.6807], ["Y", 0.5111, 0.3083, 0.7869], ["O", 0.1583, 0.3855, 0.901], ["N", 0.9275, 0.844, 0.6787], ["Y", 0.8822, 0.0317, 0.6925], ["Y", 0.599, 0.9593, 0.8016], ["O", 0.6528, 0.327, 0.9562], ["O", 0.4684, 0.9564, 0.7556], ["O", 0.7402, 0.6815, 0.7415], ["Y", 0.9956, 0.8418, 0.9329], ["N", 0.9534, 0.997, 0.7354], ["O", 0.4682, 0.5846, 0.9124], ["O", 0.9971, 0.955, 0.7992], ["Y", 0.8154, 0.7164, 0.7892], ["Y", 0.2072, 0.7428, 0.8275], ["Si", 0.0118, 0.9407, 0.8332], ["Y", 0.2824, 0.2247, 0.7284], ["O", 0.9726, 0.9806, 0.9656], ["O", 0.6762, 0.99, 0.708], ["N", 0.1387, 0.8363, 0.6385], ["O", 0.8389, 0.7073, 0.9035], ["N", 0.6342, 0.0076, 0.8486], ["O", 0.8685, 0.9704, 0.9193], ["O", 0.3633, 0.3696, 0.6892], ["O", 0.2999, 0.3628, 0.858], ["Y", 0.5451, 0.3406, 0.6639], ["O", 0.2403, 0.8806, 0.7288], ["Y", 0.8609, 0.6174, 0.8665], ["O", 0.2126, 0.0742, 0.6931], ["Y", 0.0586, 0.3075, 0.8531], ["O", 0.9666, 0.519, 0.6929], ["Y", 0.8503, 0.3176, 0.662], ["O", 0.6684, 0.5247, 0.6897], ["Y", 0.5305, 0.5515, 0.721], ["O", 0.0028, 0.4859, 0.6341], ["Y", 0.031, 0.8636, 0.7203], ["O", 0.7356, 0.427, 0.8899], ["O", 0.023, 0.006, 0.633], ["Y", 0.6698, 0.1515, 0.7378], ["O", 0.3077, 0.6592, 0.9658], ["Y", 0.6784, 0.5191, 0.9297], ["O", 0.1491, 0.2648, 0.8127], ["Y", 0.7905, 0.9775, 0.8767], ["Si", 0.9954, 0.8525, 0.646], ["Si", 0.2078, 0.7854, 0.8921], ["O", 0.687, 0.8153, 0.7907], ["O", 0.184, 0.6119, 0.753], ["O", 0.9701, 0.6732, 0.7513], ["O", 0.7916, 0.1256, 0.6379], ["Y", 0.9916, 0.3226, 0.9304], ["O", 0.8811, 0.3211, 0.8348], ["O", 0.1939, 0.9159, 0.9043], ["Y", 0.3359, 0.5802, 0.7852], ["Y", 0.8412, 0.3795, 0.7937], ["O", 0.8708, 0.2024, 0.8897], ["O", 0.7816, 0.0774, 0.7688], ["O", 0.0353, 0.5879, 0.7984], ["Y", 0.0029, 0.1285, 0.7745], ["O", 0.5295, 0.5079, 0.636], ["O", 0.347, 0.1877, 0.6372], ["O", 0.6713, 0.2731, 0.6967], ["O", 0.3244, 0.1717, 0.9607], ["Y", 0.3271, 0.3661, 0.9341], ["Y", 0.0721, 0.4115, 0.7206], ["Si", 0.1783, 0.6649, 0.9496], ["Y", 0.1665, 0.2039, 0.6607], ["O", 0.8638, 0.3599, 0.746], ["O", 0.7266, 0.4911, 0.8008], ["N", 0.2394, 0.6913, 0.9161], ["O", 0.3328, 0.6856, 0.6347], ["O", 0.4693, 0.6769, 0.7477], ["O", 0.1991, 0.5353, 0.8411], ["Y", 0.7214, 0.2452, 0.8679], ["Y", 0.7073, 0.8639, 0.7461], ["O", 0.0342, 0.5149, 0.9581], ["O", 0.1531, 0.9455, 0.8441], ["O", 0.0777, 0.6845, 0.8714], ["O", 0.8461, 0.1363, 0.9602], ["O", 0.5102, 0.5008, 0.9613], ["Y", 0.1424, 0.6487, 0.6616], ["Y", 0.3221, 0.1267, 0.8707], ["O", 0.4146, 0.4492, 0.8033], ["O", 0.839, 0.667, 0.9596], ["O", 0.6946, 0.3474, 0.635], ["N", 0.21, 0.8412, 0.7842], ["Si", 0.8412, 0.99, 0.9519], ["O", 0.5455, 0.7082, 0.6865], ["Y", 0.3228, 0.5686, 0.8793], ["O", 0.209, 0.3688, 0.6329], ["Si", 0.3152, 0.9537, 0.7595], ["O", 0.6918, 0.8588, 0.9629], ["O", 0.3755, 0.2227, 0.8265], ["O", 0.8654, 0.7177, 0.6294], ["Si", 0.5109, 0.9563, 0.8744], ["O", 0.6576, 0.8224, 0.6333], ["O", 0.2432, 0.5729, 0.6942], ["Y", 0.8015, 0.4952, 0.7206], ["Y", 0.3633, 0.7639, 0.7211], ["O", 0.1431, 0.3203, 0.9601], ["O", 0.5053, 0.3698, 0.7429], ["O", 0.401, 0.7654, 0.8088], ["Y", 0.4715, 0.1396, 0.9345], ["O", 0.3352, 0.1098, 0.7613], ["O", 0.4884, 0.9702, 0.9582], ["O", 0.1473, 0.788, 0.9614], ["O", 0.4011, 0.2621, 0.9075], ["Si", 0.102, 0.684, 0.7696], ["Y", 0.3646, 0.5394, 0.6598], ["Y", 0.3182, 0.0002, 0.662], ["O", 0.3416, 0.8293, 0.8686], ["Si", 0.3087, 0.3263, 0.8249], ["O", 0.4872, 0.0196, 0.6342], ["Y", 0.7064, 0.6908, 0.6603], ["Y", 0.5697, 0.9163, 0.6597], ["N", 0.5, 0.0938, 0.8866], ["Y", 0.4923, 0.7705, 0.937], ["O", 0.9842, 0.052, 0.8522], ["O", 0.5643, 0.8775, 0.8972], ["O", 0.1716, 0.3199, 0.7499], ["O", 0.8731, 0.7808, 0.8381], ["N", 0.0108, 0.2499, 0.6864]]}, "definitions": "The barrier for holes is the channel's valence edge less the insulator's, and that for electrons is the insulator's conduction edge less the channel's. By our own rule, the glass's valence edge passes over one filled level for every 20 anions, which in oxides usually puts it 0.2 to 0.7 eV under the highest, and with nitrogen can put it further. Its conduction edge passes over up to as many empty levels that are spread over fewer than ten atoms.", "run_times": ["r²SCAN and HSE06 on the channel's crystal (4 atoms): 11 s on 16 vCPUs (Intel Xeon).", "melt, quench and vibrations of the glass with PET-MAD, 6 runs (101 atoms): 1,606 to 2,241 s each on 4 vCPUs (AMD EPYC).", "r²SCAN relaxation of the glass in the DFT code, 6 runs (101 atoms): 169 to 1,424 s each on 16 vCPUs (Intel Xeon).", "levels of the glass in the DFT code, once with HSE06 and twice with dielectric-dependent PBE0, 6 runs (101 atoms): 273 to 439 s each on 16 vCPUs (Intel Xeon).", "melt and quench of the insulator on the channel with PET-MAD, 10 runs (290 atoms): 866 to 1,976 s each on 16 vCPUs (AMD EPYC, Intel Xeon).", "r²SCAN relaxation of the stack in the DFT code, 10 runs (380 atoms): 335 to 1,634 s each on 16 vCPUs (Intel Xeon)."]}